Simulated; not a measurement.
{"formula": "YCuO2", "space_group": "P6_3/mmc", "property": "Seebeck coefficient against doping and temperature", "of": {"carriers": "holes"}, "method": {"name": "Boltzmann equation at a constant relaxation time, on r²SCAN's bands with spin–orbit coupling", "program": "The DFT code and BoltzTraP2 26.3.1", "known_error": "In our only tests with gaps over 1 eV in r²SCAN, on three oxides and TiCoSb, whose gaps reach 2.2 eV, it fell short of all 14 measured coefficients, typically by a third. Our checks add no k-points between the lines that a note describes, so a value can occasionally be off by several times what they show, above all where many bands cross near an edge, as in a supercell."}, "notes": ["Each mass is that of one parabolic band with as many holes and the same conductivity or Seebeck coefficient.", "The values without an axis are for grains of all orientations side by side.", "While one sign of carrier conducts, the coefficient depends on how the relaxation time changes with energy, and not on its length. The second set of values has scattering in proportion to the density of states, which in doped crystals missed measurements by more, nearly always falling short, and sometimes had the wrong sign.", "Doping only moves the Fermi level in the static crystal's bands, which is crude at 10²¹ per cm³. Phonon drag and polarons are left out, and whether the crystal can be so doped or so heated isn't calculated.", "The remaining notes are on the crystal's structure and ground state.", "r²SCAN binds monovalent Cu in oxides too weakly against divalent Cu and the metal, by about 0.1 eV for each Cu atom in our test against measurement. So it makes Cu₂O unstable against CuO and Cu, though the real one is stable.", "r²SCAN puts Cu's and Ag's filled d levels too high, so such a compound's gap is typically 0.8 to 1.5 eV too narrow, and can close."], "caution": "Some of these results are doubtful; see the notes after them.", "structure": {"cell": {"a": 3.533, "c": 11.329}, "sites": [["Y", "2a", 0, 0, 0], ["Cu", "2c", "1/3", "2/3", 0.25], ["O", "4f", "1/3", "2/3", 0.0904]], "relaxed_in": "r²SCAN", "starting_structure": "a calculated one from the Materials Project"}, "values": {"net_doping_per_cm3": [1e+18, 1e+19, 1e+20, 1e+21], "seebeck_coefficient_microvolt_per_K": {"300 K": [822, 624, 425, 226], "600 K": [867, 668, 470, 270], "900 K": [890, 692, 493, 294]}, "seebeck_coefficient_with_scattering_by_density_of_states_microvolt_per_K": {"300 K": [814, 616, 418, 226], "600 K": [860, 661, 463, 262], "900 K": [876, 678, 479, 278]}, "seebeck_coefficient_by_axis_microvolt_per_K": {"a": {"300 K": [822, 624, 426, 226], "600 K": [861, 662, 464, 263], "900 K": [880, 681, 483, 282]}, "c": {"300 K": [null, null, null, null], "600 K": [null, null, null, 327], "900 K": [958, 759, 561, 362]}}, "conductivity_over_relaxation_time_1e18_per_ohm_m_s": {"300 K": [0.0077, 0.077, 0.77, 7.9], "600 K": [0.0077, 0.077, 0.77, 7.7], "900 K": [0.0069, 0.069, 0.69, 6.8]}, "conductivity_over_relaxation_time_by_axis_1e18_per_ohm_m_s": {"a": {"300 K": [0.011, 0.11, 1.1, 11], "600 K": [0.01, 0.1, 1.0, 10], "900 K": [0.009, 0.09, 0.9, 8.8]}, "c": {"300 K": [null, null, null, null], "600 K": [null, null, null, 2.4], "900 K": [0.0028, 0.028, 0.28, 2.9]}}, "fermi_level_below_the_valence_band_top_eV": {"300 K": [-0.18, -0.12, -0.06, 0.0], "600 K": [-0.41, -0.29, -0.17, -0.05], "900 K": [-0.66, -0.48, -0.3, -0.11]}, "conductivity_mass_in_electron_masses": {"300 K": [3.7, 3.7, 3.7, 3.6], "600 K": [3.7, 3.6, 3.6, 3.7], "900 K": [4.1, 4.1, 4.1, 4.1]}, "seebeck_mass_in_electron_masses": {"300 K": [13, 13, 13, 12], "600 K": [9.0, 9.0, 9.0, 8.6], "900 K": [7.2, 7.2, 7.2, 7.0]}, "highest_power_factor_over_relaxation_time_1e10_W_per_m_K2_s": {"300 K": 41, "600 K": 56, "900 K": 59}, "doping_at_that_power_factor_per_cm3": {"300 K": 1e+21, "600 K": 1e+21, "900 K": 1e+21}, "seebeck_coefficient_at_that_power_factor_microvolt_per_K": {"300 K": 226, "600 K": 270, "900 K": 294}, "gap_of_these_bands_eV": 2.94}, "ground_state": {"method": "r²SCAN", "program": "dft", "energy_above_hull_meV_per_atom": 20, "magnetic_order": "none"}, "notes_on_the_results": {"notes": ["The bands have a gap of 2.94 eV, against a gap of 2.96 eV without spin–orbit coupling.", "Within 0.3 eV of their top, the valence bands have maxima at H (2 valleys), at H (2 valleys, 0.02 eV lower), at Γ (one valley, 0.09 eV lower), at K (2 valleys, 0.18 eV lower) and further off at other points. Valleys with a barrier of under 15 meV between them count as one. Where two bands cross, the interpolation can make the crossing look like a valley.", "The sums count the calculated bands' states within 1.2 eV of the band edges, with BoltzTraP2's limit on the Fermi function's argument (fd._FD_XMAX) set to 60. For the second set, our script finds the mean squared velocity at each energy in bins of 0.005 meV, on up to eight randomly shifted k-meshes.", "BoltzTraP2 interpolated the bands from 279 k-points that symmetry leaves distinct, and misses further points near the edges by about 1 meV. The crystal's lattice planes lie up to 11.3 Å apart, so each k-point near a band edge was put on a line of 16 across the zone, at right angles to those planes. As a check, the sums were repeated with lines of half as many, and with a Fourier series that is smoother from one line to the next, each time with other random shifts. That changes the given tables of Seebeck coefficients and conductivities by 5% or less, with a coefficient's size taken as at least 86 μV/K and at most 500. Any that it changes by over 5%, or doesn't give, is null, as is an axis's coefficient wherever its conductivity is. So is any mass or power factor that rests on one, or itself changes by over 10%, or whose best doping isn't settled.", "The highest power factor is sought among the dopings of 10¹⁷ to 10²¹ per cm³ that give the coefficient the carriers' own sign, and leave the Fermi level within 0.5 eV of the gap. At 300, 600 and 900 K it is still rising at one of those limits."]}, "run_times": {"this_property": ["r²SCAN+SOC single point with band energies, 2 runs (8 atoms, 98 k-points): 13 s (bands at 48 k-points) and 28 s (bands at 98 k-points) on 16 vCPUs (AMD EPYC).", "r²SCAN+SOC single point with band energies (8 atoms, 98 k-points, bands at 171 k-points): 4.2 min on 4 vCPUs (Intel Xeon).", "BoltzTraP2, band interpolation and Boltzmann transport, 3 runs (8 atoms, 10 bands): from 45 s (155 irreducible k-points) to 58 s (279 irreducible k-points) on 4 vCPUs (AMD EPYC), summing to 2.6 min.", "BoltzTraP2, band interpolation and search for valleys (8 atoms, 10 bands, 114 irreducible k-points): 2 s on 4 vCPUs (AMD EPYC).", "Together these used 38 vCPU-minutes."]}}